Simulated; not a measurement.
{"formula": "LaZr2F11", "space_group": "Ibam", "property": "thermal expansion", "method": {"name": "the quasi-harmonic approximation to first order (Grüneisen's relation), by finite displacements in r²SCAN", "program": "The DFT code for the forces and stresses, with our own scripts for the phonons and their sums", "known_error": "In our test of r²SCAN on 31 insulators without moments, mostly simple and all bonded in three dimensions, which left out unsettled results, the mean coefficient near 300 K was typically 9% from the measured one, and nine in ten were within 20%."}, "notes": ["Wavevectors q are in the reciprocal axes of the conventional cell.", "The remaining notes are on the crystal's structure and ground state.", "The gap of a halide in r²SCAN is typically 25 to 35% too narrow, by our tests."], "structure": {"cell": {"a": 7.811, "b": 10.144, "c": 11.139}, "sites": [["La", "4a", 0, 0, 0.25], ["Zr", "8j", 0.1317, 0.3195, 0], ["F", "4d", 0.5, 0, 0], ["F", "8j", 0.1306, 0.7197, 0], ["F", "16k", 0.1027, 0.1869, 0.1353], ["F", "16k", 0.2371, 0.0772, 0.3725]], "relaxed_in": "r²SCAN", "starting_structure": "a calculated one from the Materials Project"}, "values": {"mean_linear_expansion_at_300_K_1e-6_per_K": null}, "ground_state": {"method": "r²SCAN", "program": "dft", "energy_above_hull_meV_per_atom": 11, "magnetic_order": "none"}, "notes_on_the_results": {"notes": ["The expansion isn't settled, since at the wavevectors that were sampled some modes change so steeply with strain that by 300 K the terms which this first-order theory leaves out are large. The mode most at fault lies at 56 cm⁻¹, with 92% of its kinetic energy on F, and has a Grüneisen parameter of −8.3. Taken at face value it gives a mean linear coefficient of −1.5 × 10⁻⁶/K. The numbers that follow may be far off, and aren't counted as results. The phonons are frozen waves at one special wavevector, in a supercell of 56 atoms, with the crystal pulled and pushed by up to 0.8%. The wavevectors were chosen by the learned potential PET-OMat, which gives −3.5 × 10⁻⁶/K for the mean coefficient at 300 K, on a structure that the potential relaxed and DFT didn't.", "At 300 K the mean linear coefficient is −1.5 × 10⁻⁶/K: 2.3 along a, −5.6 along b and −1.2 along c. The mean coefficient is −4.8 at 100 K, −2.8 at 200 K, −0.9 at 400 K, −0.5 at 500 K, −0.2 at 700 K, 0.0 at 1000 K and 0.1 at 1300 K, and averages −0.4 from 300 to 1000 K. The modes and the stiffness are kept as at 0 K, so above 300 K a real crystal's coefficient usually rises further than these do.", "At 300 K the coefficient is the mean Grüneisen parameter, −0.16, times the heat capacity, 2.23 J/(K cm³), over three times the bulk modulus, 80.3 GPa by Reuss's bound, all at the volume that zero-point motion gives at 0 K. The first two multiply to the thermal pressure coefficient, by which the pressure rises at fixed volume: −0.37 MPa/K. The full quasi-harmonic approximation, which lets the crystal soften as it swells and here, as a simplification, takes each frequency as a straight line in the strain, gives −1.8 × 10⁻⁶/K, and in insulators tends to overshoot.", "The lowest third of the modes, at 109 cm⁻¹ on average and with 70% of their kinetic energy on F, have a Grüneisen parameter of −1.73, and add −6.1 × 10⁻⁶/K to the mean coefficient. For the middle third (238 cm⁻¹, 77% on F) those are 0.38 and 1.2, and for the highest (451 cm⁻¹, 88% on F) 1.36 and 3.4. Each parameter may be off by 0.4 or more.", "Modes with a negative Grüneisen parameter, which stiffen as the crystal swells, take 7.5 × 10⁻⁶/K from the mean coefficient, which is more than the rest adds. They lie at 80 cm⁻¹ on average, with 90% of their kinetic energy on F.", "If the cell were held, the thermal pressure would grow by −0.02 along a, −0.79 along b and −0.37 along c, in MPa/K. The compliances that turn that into strain, at the volume of 0 K, are S₁₁ = 6.70, S₂₂ = 10.0, S₃₃ = 16.4, S₁₂ = −1.96, S₁₃ = −2.31 and S₂₃ = −6.07 per TPa.", "Zero-point motion changes the static crystal's volume by +0.47%, and warming to 300 K by a further −0.28%, which makes 15.79 Å³ per atom. That takes the bulk modulus from the static crystal's 81.4 GPa to 80.8. The heat capacity at 300 K is 21.3 J/(K·mol of atoms) at constant volume, and 21.3 at constant pressure.", "The calculated modes' frequencies follow, in cm⁻¹ at the volume of 0 K, with each one's Grüneisen parameter under an even pressure in brackets. At the zone-boundary point q = (0, 0, 1): 54 (−7.41), 58 (−8.08), 62 (−6.60), 67 (−1.89), 71 (1.29), 75 (−6.56), 76 (−2.44), 85 (−1.75), 88 (−3.73), 89 (−1.92), 89 (−2.72), 93 (−4.55), 100 (−4.02), 106 (0.97), 111 (0.75), 111 (−3.18), 117 (−1.64), 119 (0.87), 120 (−1.25), 123 (0.86), 138 (1.51), 140 (1.42), 150 (−0.03), 152 (−0.43), 155 (1.43), 161 (−0.32), 161 (1.04), 172 (0.81), 178 (−0.06), 192 (0.68), 198 (0.13), 199 (0.45), 199 (0.13), 204 (0.51), 204 (0.09), 205 (0.20), 205 (0.57), 206 (0.41), 215 (0.03), 226 (0.64), 227 (0.77), 240 (0.21), 245 (0.77), 245 (−0.16), 248 (0.40), 249 (0.68), 250 (0.52), 255 (0.64), 263 (1.00), 267 (−0.01), 271 (1.08), 273 (−0.17), 281 (0.50), 307 (0.40), 309 (0.24), 311 (−0.13), 313 (0.19), 316 (−0.01), 324 (0.28), 343 (0.75), 350 (1.07), 358 (0.68), 392 (1.68), 402 (1.89), 414 (2.01), 419 (2.04), 420 (1.57), 423 (1.73), 424 (1.75), 431 (1.61), 439 (1.94), 443 (1.83), 452 (1.86), 452 (2.04), 456 (1.64), 456 (1.80), 456 (1.56), 474 (1.65), 577 (1.13), 586 (1.15), 602 (1.42), 621 (1.06), 635 (1.03), 637 (1.09).", "In DFT the crystal has no imaginary mode at the wavevectors that were calculated for these numbers, near the volume that zero-point motion gives it. It is stable throughout the zone in the learned potential PET-OMat, on a structure that the potential relaxed and DFT didn't. Left out are defects, melting and other changes of phase, and any anharmonicity beyond the modes' shift with strain.", "A separate calculation of its harmonic spectrum, by frozen waves, found no imaginary mode at its own wavevectors."]}, "run_times": {"this_property": ["The learned potential PET-MAD, relaxation, and quasi-harmonic phonons in supercells (28-atom unit cell): 16 min on 4 vCPUs (AMD EPYC).", "The learned potential PET-OMat, relaxation, and quasi-harmonic phonons in supercells (28-atom unit cell): 10 min on 4 vCPUs (AMD EPYC).", "r²SCAN single point, 36 runs (28 atoms, 48 k-points): 11 to 27 s each on 4 vCPUs (AMD EPYC), summing to 11 min.", "r²SCAN single point, 78 runs (56 atoms, 12 k-points): 12 to 34 s each on 16 vCPUs, summing to 25 min.", "Together these used 9.0 vCPU-hours."]}}